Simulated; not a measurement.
{"material": "amorphous P₀.₇Sc₀.₃O₂.₂ on GaN", "family": "amorphous insulators on GaN and silicon carbide", "design": {"channel": "GaN", "host": "P", "guest": "Sc", "share": 0.3, "nitrogen": 0}, "what": "one periodic stack of amorphous P₀.₇Sc₀.₃O₂.₂ and GaN(0001), with two interfaces", "formula": "Ga120Sc11H18N120O88P25", "method": "Quenched from the melt with the learned potential PET-MAD, and partly relaxed in r²SCAN with the channel's inner planes held. The barriers use this stack's line-up, HSE06 edges for the channel, and dielectric-dependent PBE0 edges for the vibrating glass. The channel is two mirrored halves, whose backs are capped with hydrogen and face each other across a gap.", "check_against_measurements": {"summary": "Barriers for holes were compared with 18 photoemission values from three groups, mostly of simple oxides on GaN. A change of insulator within one group's values was 0.63 eV off, against 1.03 eV for predicting no change, but among the metal oxides alone it was hardly better than predicting no change. Barriers for electrons failed the same check (1.6 eV off, no better than no change), and oxynitrides, the interface's own dipole and the other properties are unchecked.", "properties": {"barrier for holes": {"bar": "missed, with an error in a change of 0.63 eV, where 0.5 was allowed and predicting no change gives 1.03", "least_change_taken_as_resolved": "0.65 eV"}}, "failed": {"barrier for electrons": "an error in a change of 1.63 eV, against a bar of 0.50 and 1.60 for predicting no change"}}, "known_limit": "Against 12 measured cases on GaN and SiC, ten of this method's conduction edges were within about 0.8 eV, as often high as low. MgO's was about 3 eV too low, and that of an oxide of Al and Ti 1.5 eV too high. So a change in the barrier for electrons between insulators was no better than predicting none.", "caveats": ["By our own rule, a cell is partly crystallised if its cations' strongest Bragg peak is over half a perfect crystal's. Glassy ones have 0.15 to 0.4 of it, and some lie between.", "The hybrid's gaps of these glasses can miss those of real films by about 2 eV either way. Silica's is 9.9 eV against a measured 8.9 (Afanas'ev and Stesmans, 2000), and MgO's barriers on GaN are 2.3 eV for holes and 0.1 for electrons, against a measured 1.2 and 2.8 (Supardan and colleagues, 2019)."], "quench_ps": 13.8, "partly_crystallised": false, "strongest_bragg_peak_of_the_cations": 0.168, "barriers_ev": {"electrons": 4.652, "holes": 1.274}, "r2scan_gap_at_one_k_point_ev": 1.019, "largest_force_left_ev_angstrom": 0.111, "structure_from_learned_potential": {"lattice_angstrom": [[9.567, 5.524, 0.0], [-9.567, 5.524, 0.0], [0.0, 0.0, 46.875]], "sites_fractional": [["Ga", 0.0014, 0.4997, 0.5999], ["Ga", 0.1629, 0.829, 0.5955], ["Ga", 0.0101, 0.0034, 0.6001], ["Ga", 0.1712, 0.3345, 0.5965], ["Ga", 0.336, 0.6638, 0.5991], ["Ga", 0.3358, 0.1715, 0.5955], ["Ga", 0.5121, 0.4962, 0.5988], ["Ga", 0.6716, 0.84, 0.6013], ["Ga", 0.503, 0.0027, 0.5971], ["Ga", 0.6729, 0.3324, 0.5942], ["Ga", 0.8355, 0.6781, 0.6], ["Ga", 0.8367, 0.1679, 0.5966], ["N", 0.169, 0.6658, 0.5854], ["N", 0.3317, 0.9982, 0.5859], ["N", 0.1675, 0.1687, 0.5832], ["N", 0.3445, 0.5009, 0.5854], ["N", 0.4997, 0.8322, 0.5856], ["N", 0.5056, 0.3325, 0.5828], ["N", 0.6667, 0.6712, 0.5856], ["N", 0.8409, 1.0, 0.5859], ["N", 0.6695, 0.1652, 0.5824], ["N", 0.8399, 0.5101, 0.5859], ["N", 0.0027, 0.8355, 0.5845], ["N", 0.0023, 0.3352, 0.5841], ["Ga", 0.1669, 0.6657, 0.5432], ["Ga", 0.3336, 0.9999, 0.5429], ["Ga", 0.1654, 0.1665, 0.5424], ["Ga", 0.3356, 0.5004, 0.5434], ["Ga", 0.5003, 0.8325, 0.5437], ["Ga", 0.5006, 0.3341, 0.5419], ["Ga", 0.6665, 0.6677, 0.5438], ["Ga", 0.8343, 0.9991, 0.5438], ["Ga", 0.6672, 0.1662, 0.5418], ["Ga", 0.8357, 0.503, 0.5435], ["Ga", 0.9994, 0.8337, 0.5429], ["Ga", 0.9999, 0.3335, 0.5429], ["N", 0.0, 0.5, 0.5295], ["N", 0.1667, 0.8333, 0.5295], ["N", 0.0, 0.0, 0.5295], ["N", 0.1667, 0.3333, 0.5295], ["N", 0.3333, 0.6667, 0.5295], ["N", 0.3333, 0.1667, 0.5295], ["N", 0.5, 0.5, 0.5295], ["N", 0.6667, 0.8333, 0.5295], ["N", 0.5, 0.0, 0.5295], ["N", 0.6667, 0.3333, 0.5295], ["N", 0.8333, 0.6667, 0.5295], ["N", 0.8333, 0.1667, 0.5295], ["Ga", 0.0, 0.5, 0.4877], ["Ga", 0.1667, 0.8333, 0.4877], ["Ga", 0.0, 0.0, 0.4877], ["Ga", 0.1667, 0.3333, 0.4877], ["Ga", 0.3333, 0.6667, 0.4877], ["Ga", 0.3333, 0.1667, 0.4877], ["Ga", 0.5, 0.5, 0.4877], ["Ga", 0.6667, 0.8333, 0.4877], ["Ga", 0.5, 0.0, 0.4877], ["Ga", 0.6667, 0.3333, 0.4877], ["Ga", 0.8333, 0.6667, 0.4877], ["Ga", 0.8333, 0.1667, 0.4877], ["N", 0.1667, 0.6667, 0.4741], ["N", 0.3333, 1.0, 0.4741], ["N", 0.1667, 0.1667, 0.4741], ["N", 0.3333, 0.5, 0.4741], ["N", 0.5, 0.8333, 0.4741], ["N", 0.5, 0.3333, 0.4741], ["N", 0.6667, 0.6667, 0.4741], ["N", 0.8333, 1.0, 0.4741], ["N", 0.6667, 0.1667, 0.4741], ["N", 0.8333, 0.5, 0.4741], ["N", 0.0, 0.8333, 0.4741], ["N", 1.0, 0.3333, 0.4741], ["Ga", 0.1667, 0.6667, 0.4323], ["Ga", 0.3333, 1.0, 0.4323], ["Ga", 0.1667, 0.1667, 0.4323], ["Ga", 0.3333, 0.5, 0.4323], ["Ga", 0.5, 0.8333, 0.4323], ["Ga", 0.5, 0.3333, 0.4323], ["Ga", 0.6667, 0.6667, 0.4323], ["Ga", 0.8333, 1.0, 0.4323], ["Ga", 0.6667, 0.1667, 0.4323], ["Ga", 0.8333, 0.5, 0.4323], ["Ga", 0.0, 0.8333, 0.4323], ["Ga", 1.0, 0.3333, 0.4323], ["N", 0.0, 0.5, 0.4187], ["N", 0.1667, 0.8333, 0.4187], ["N", 0.0, 0.0, 0.4187], ["N", 0.1667, 0.3333, 0.4187], ["N", 0.3333, 0.6667, 0.4187], ["N", 0.3333, 0.1667, 0.4187], ["N", 0.5, 0.5, 0.4187], ["N", 0.6667, 0.8333, 0.4187], ["N", 0.5, 0.0, 0.4187], ["N", 0.6667, 0.3333, 0.4187], ["N", 0.8333, 0.6667, 0.4187], ["N", 0.8333, 0.1667, 0.4187], ["Ga", 0.0, 0.5, 0.3769], ["Ga", 0.1667, 0.8333, 0.3769], ["Ga", 0.0, 0.0, 0.3769], ["Ga", 0.1667, 0.3333, 0.3769], ["Ga", 0.3333, 0.6667, 0.3769], ["Ga", 0.3333, 0.1667, 0.3769], ["Ga", 0.5, 0.5, 0.3769], ["Ga", 0.6667, 0.8333, 0.3769], ["Ga", 0.5, 0.0, 0.3769], ["Ga", 0.6667, 0.3333, 0.3769], ["Ga", 0.8333, 0.6667, 0.3769], ["Ga", 0.8333, 0.1667, 0.3769], ["N", 0.1667, 0.6667, 0.3633], ["N", 0.3333, 1.0, 0.3633], ["N", 0.1667, 0.1667, 0.3633], ["N", 0.3333, 0.5, 0.3633], ["N", 0.5, 0.8333, 0.3633], ["N", 0.5, 0.3333, 0.3633], ["N", 0.6667, 0.6667, 0.3633], ["N", 0.8333, 1.0, 0.3633], ["N", 0.6667, 0.1667, 0.3633], ["N", 0.8333, 0.5, 0.3633], ["N", 0.0, 0.8333, 0.3633], ["N", 1.0, 0.3333, 0.3633], ["H", 0.3333, 1.0, 0.3415], ["H", 0.1667, 0.1667, 0.3415], ["H", 0.3333, 0.5, 0.3415], ["H", 0.5, 0.8333, 0.3415], ["H", 0.6667, 0.6667, 0.3415], ["H", 0.6667, 0.1667, 0.3415], ["H", 0.8333, 0.5, 0.3415], ["H", 0.0, 0.8333, 0.3415], ["H", 1.0, 0.3333, 0.3415], ["Ga", 0.0022, 0.4996, 0.0028], ["Ga", 0.165, 0.8265, 0.0011], ["Ga", 0.998, 0.9928, 0.9976], ["Ga", 0.1626, 0.3309, 0.0039], ["Ga", 0.3329, 0.6661, 0.002], ["Ga", 0.3322, 0.1672, 0.9994], ["Ga", 0.495, 0.4981, 0.9993], ["Ga", 0.6656, 0.8308, 0.0008], ["Ga", 0.5034, 0.0012, 0.9992], ["Ga", 0.6726, 0.3353, 0.0016], ["Ga", 0.8275, 0.6603, 0.9991], ["Ga", 0.833, 0.1656, 0.0003], ["N", 0.1673, 0.6651, 0.0162], ["N", 0.3326, 0.9995, 0.0117], ["N", 0.162, 0.1587, 0.0135], ["N", 0.3323, 0.4994, 0.0149], ["N", 0.4994, 0.8345, 0.0138], ["N", 0.5012, 0.3328, 0.0126], ["N", 0.662, 0.6608, 0.0135], ["N", 0.8375, 0.9994, 0.0134], ["N", 0.6667, 0.1662, 0.0141], ["N", 0.8373, 0.5029, 0.0151], ["N", 0.9966, 0.8286, 0.012], ["N", 0.9969, 0.3311, 0.0151], ["Ga", 0.1669, 0.6665, 0.0567], ["Ga", 0.3338, 0.0002, 0.0547], ["Ga", 0.1654, 0.1641, 0.0554], ["Ga", 0.3341, 0.5007, 0.0561], ["Ga", 0.5003, 0.8341, 0.0554], ["Ga", 0.5003, 0.3337, 0.055], ["Ga", 0.666, 0.6656, 0.0551], ["Ga", 0.8348, 0.0003, 0.055], ["Ga", 0.6668, 0.1664, 0.0555], ["Ga", 0.8342, 0.5011, 0.0561], ["Ga", 0.999, 0.8328, 0.0547], ["Ga", 0.999, 0.3328, 0.0563], ["N", 0.0, 0.5, 0.0691], ["N", 0.1667, 0.8333, 0.0691], ["N", 0.0, 0.0, 0.0691], ["N", 0.1667, 0.3333, 0.0691], ["N", 0.3333, 0.6667, 0.0691], ["N", 0.3333, 0.1667, 0.0691], ["N", 0.5, 0.5, 0.0691], ["N", 0.6667, 0.8333, 0.0691], ["N", 0.5, 0.0, 0.0691], ["N", 0.6667, 0.3333, 0.0691], ["N", 0.8333, 0.6667, 0.0691], ["N", 0.8333, 0.1667, 0.0691], ["Ga", 0.0, 0.5, 0.1108], ["Ga", 0.1667, 0.8333, 0.1108], ["Ga", 0.0, 0.0, 0.1108], ["Ga", 0.1667, 0.3333, 0.1108], ["Ga", 0.3333, 0.6667, 0.1108], ["Ga", 0.3333, 0.1667, 0.1108], ["Ga", 0.5, 0.5, 0.1108], ["Ga", 0.6667, 0.8333, 0.1108], ["Ga", 0.5, 0.0, 0.1108], ["Ga", 0.6667, 0.3333, 0.1108], ["Ga", 0.8333, 0.6667, 0.1108], ["Ga", 0.8333, 0.1667, 0.1108], ["N", 0.1667, 0.6667, 0.1245], ["N", 0.3333, 1.0, 0.1245], ["N", 0.1667, 0.1667, 0.1245], ["N", 0.3333, 0.5, 0.1245], ["N", 0.5, 0.8333, 0.1245], ["N", 0.5, 0.3333, 0.1245], ["N", 0.6667, 0.6667, 0.1245], ["N", 0.8333, 1.0, 0.1245], ["N", 0.6667, 0.1667, 0.1245], ["N", 0.8333, 0.5, 0.1245], ["N", 0.0, 0.8333, 0.1245], ["N", 1.0, 0.3333, 0.1245], ["Ga", 0.1667, 0.6667, 0.1662], ["Ga", 0.3333, 1.0, 0.1662], ["Ga", 0.1667, 0.1667, 0.1662], ["Ga", 0.3333, 0.5, 0.1662], ["Ga", 0.5, 0.8333, 0.1662], ["Ga", 0.5, 0.3333, 0.1662], ["Ga", 0.6667, 0.6667, 0.1662], ["Ga", 0.8333, 1.0, 0.1662], ["Ga", 0.6667, 0.1667, 0.1662], ["Ga", 0.8333, 0.5, 0.1662], ["Ga", 0.0, 0.8333, 0.1662], ["Ga", 1.0, 0.3333, 0.1662], ["N", 0.0, 0.5, 0.1799], ["N", 0.1667, 0.8333, 0.1799], ["N", 0.0, 0.0, 0.1799], ["N", 0.1667, 0.3333, 0.1799], ["N", 0.3333, 0.6667, 0.1799], ["N", 0.3333, 0.1667, 0.1799], ["N", 0.5, 0.5, 0.1799], ["N", 0.6667, 0.8333, 0.1799], ["N", 0.5, 0.0, 0.1799], ["N", 0.6667, 0.3333, 0.1799], ["N", 0.8333, 0.6667, 0.1799], ["N", 0.8333, 0.1667, 0.1799], ["Ga", 0.0, 0.5, 0.2216], ["Ga", 0.1667, 0.8333, 0.2216], ["Ga", 0.0, 0.0, 0.2216], ["Ga", 0.1667, 0.3333, 0.2216], ["Ga", 0.3333, 0.6667, 0.2216], ["Ga", 0.3333, 0.1667, 0.2216], ["Ga", 0.5, 0.5, 0.2216], ["Ga", 0.6667, 0.8333, 0.2216], ["Ga", 0.5, 0.0, 0.2216], ["Ga", 0.6667, 0.3333, 0.2216], ["Ga", 0.8333, 0.6667, 0.2216], ["Ga", 0.8333, 0.1667, 0.2216], ["N", 0.1667, 0.6667, 0.2353], ["N", 0.3333, 1.0, 0.2353], ["N", 0.1667, 0.1667, 0.2353], ["N", 0.3333, 0.5, 0.2353], ["N", 0.5, 0.8333, 0.2353], ["N", 0.5, 0.3333, 0.2353], ["N", 0.6667, 0.6667, 0.2353], ["N", 0.8333, 1.0, 0.2353], ["N", 0.6667, 0.1667, 0.2353], ["N", 0.8333, 0.5, 0.2353], ["N", 0.0, 0.8333, 0.2353], ["N", 1.0, 0.3333, 0.2353], ["H", 0.3333, 1.0, 0.257], ["H", 0.1667, 0.1667, 0.257], ["H", 0.3333, 0.5, 0.257], ["H", 0.5, 0.8333, 0.257], ["H", 0.6667, 0.6667, 0.257], ["H", 0.6667, 0.1667, 0.257], ["H", 0.8333, 0.5, 0.257], ["H", 0.0, 0.8333, 0.257], ["H", 1.0, 0.3333, 0.257], ["O", 0.6104, 0.5351, 0.8606], ["O", 0.0274, 0.4645, 0.6378], ["Sc", 0.5501, 0.2767, 0.8976], ["O", 0.4676, 0.2836, 0.8221], ["O", 0.7969, 0.529, 0.6674], ["Sc", 0.264, 0.3645, 0.6964], ["P", 0.4733, 0.8412, 0.7173], ["O", 0.148, 0.7742, 0.9631], ["O", 0.0978, 0.0165, 0.6353], ["O", 0.1612, 0.4077, 0.8322], ["Sc", 0.1112, 0.209, 0.8261], ["O", 0.536, 0.0374, 0.6358], ["O", 0.3069, 0.6704, 0.963], ["O", 0.0453, 0.509, 0.9633], ["P", 0.6683, 0.0322, 0.6484], ["Sc", 0.6109, 0.8853, 0.8772], ["P", 0.1691, 0.1993, 0.7555], ["P", 0.6508, 0.4103, 0.6525], ["O", 0.8718, 0.509, 0.9232], ["O", 0.7007, 0.3341, 0.6329], ["O", 0.1835, 0.3599, 0.6355], ["O", 0.8419, 0.1716, 0.9617], ["O", 0.4589, 0.5328, 0.6931], ["O", 0.0257, 0.8128, 0.9135], ["O", 0.7319, 0.5458, 0.7898], ["O", 0.8525, 0.3016, 0.8354], ["P", 0.8346, 0.8307, 0.6639], ["O", 0.5616, 0.6904, 0.8963], ["Sc", 0.0761, 0.6805, 0.8852], ["O", 0.6629, 0.651, 0.7276], ["O", 0.5473, 0.9409, 0.7408], ["O", 0.6691, 0.0835, 0.8091], ["O", 0.9511, 0.6938, 0.739], ["O", 0.5319, 0.3563, 0.7477], ["P", 0.9732, 0.5852, 0.7254], ["O", 0.6886, 0.7039, 0.6745], ["O", 0.1651, 0.6477, 0.9199], ["O", 0.1729, 0.3239, 0.9649], ["O", 0.5995, 0.4939, 0.635], ["O", 0.2091, 0.1837, 0.6778], ["O", 0.613, 0.9665, 0.9181], ["P", 0.7882, 0.1351, 0.8302], ["O", 0.1252, 0.2335, 0.8731], ["Sc", 0.899, 0.3308, 0.9312], ["P", 0.1667, 0.4806, 0.6483], ["P", 0.9945, 0.9241, 0.9221], ["O", 0.1955, 0.5918, 0.8692], ["O", 0.9084, 0.12, 0.8189], ["O", 0.8631, 0.9124, 0.9086], ["O", 0.4437, 0.1358, 0.7194], ["O", 0.7437, 0.0666, 0.8594], ["Sc", 0.4777, 0.0849, 0.682], ["O", 0.503, 0.7785, 0.7856], ["O", 0.5976, 0.7447, 0.8458], ["O", 0.4457, 0.5315, 0.7986], ["Sc", 0.5898, 0.4873, 0.817], ["O", 0.8429, 0.4451, 0.727], ["O", 0.8058, 0.1457, 0.6351], ["O", 0.003, 0.2079, 0.9203], ["O", 0.9264, 0.5382, 0.8584], ["P", 0.3468, 0.9137, 0.8478], ["O", 0.318, 0.2034, 0.9603], ["O", 0.6409, 0.8861, 0.6386], ["O", 0.2905, 0.6225, 0.6376], ["O", 0.1242, 0.0693, 0.9109], ["P", 0.5912, 0.6618, 0.7016], ["O", 0.0163, 0.6903, 0.6382], ["P", 0.1212, 0.2091, 0.904], ["P", 0.4425, 0.1976, 0.7483], ["O", 0.2865, 0.0128, 0.6633], ["O", 0.2622, 0.5742, 0.775], ["O", 0.4445, 0.0675, 0.9122], ["O", 0.5616, 0.3167, 0.6758], ["O", 0.2858, 0.1502, 0.7547], ["O", 0.3556, 0.6878, 0.729], ["O", 0.5227, 0.0363, 0.9605], ["P", 0.4, 0.6372, 0.796], ["O", 0.9172, 0.3452, 0.8878], ["O", 0.5728, 0.7941, 0.7031], ["O", 0.3436, 0.219, 0.633], ["O", 0.8299, 0.7948, 0.6317], ["O", 0.4348, 0.4653, 0.9604], ["O", 0.2203, 0.1097, 0.8352], ["P", 0.2564, 0.5365, 0.8485], ["O", 0.7869, 0.622, 0.9603], ["O", 0.6176, 0.4358, 0.9258], ["O", 0.677, 0.8401, 0.9633], ["O", 0.4384, 0.8744, 0.8651], ["P", 0.5459, 0.6243, 0.8674], ["O", 0.7372, 0.3746, 0.9644], ["Sc", 0.7938, 0.9904, 0.9406], ["O", 0.3345, 0.6526, 0.8246], ["P", 0.2479, 0.6726, 0.7526], ["O", 0.2734, 0.8084, 0.7631], ["O", 0.4887, 0.1342, 0.7715], ["O", 0.0251, 0.6256, 0.6918], ["P", 0.3031, 0.3305, 0.9519], ["O", 0.6929, 0.3275, 0.8681], ["O", 0.3532, 0.8989, 0.8161], ["P", 0.2309, 0.107, 0.6534], ["Sc", 0.7239, 0.5285, 0.7499], ["O", 0.2712, 0.3222, 0.9187], ["O", 0.6592, 0.0631, 0.6793], ["O", 0.2002, 0.8435, 0.8603], ["P", 0.3699, 0.1868, 0.8451], ["O", 0.4009, 0.8784, 0.6951], ["O", 0.938, 0.783, 0.6783], ["O", 0.6864, 0.2143, 0.9223], ["O", 0.102, 0.574, 0.7381], ["P", 0.8481, 0.3812, 0.8638], ["P", 0.5615, 0.0667, 0.9288], ["P", 0.1691, 0.6549, 0.9517], ["O", 0.036, 0.0869, 0.7446], ["P", 0.9493, 0.6562, 0.6669], ["O", 0.9814, 0.9565, 0.955], ["P", 0.7529, 0.4907, 0.9427], ["Sc", 0.4964, 0.9677, 0.7838], ["O", 0.3785, 0.5189, 0.8619], ["O", 0.4208, 0.0786, 0.8527], ["O", 0.3935, 0.2612, 0.8737], ["O", 0.1693, 0.4668, 0.6804], ["O", 0.2359, 0.3342, 0.7365], ["O", 0.1749, 0.2465, 0.7864], ["O", 0.8717, 0.9704, 0.6728]]}, "structure_after_r2scan": {"lattice_angstrom": [[9.567, 5.524, 0.0], [-9.567, 5.524, 0.0], [0.0, 0.0, 46.875]], "sites_fractional": [["Ga", 0.001, 0.5006, 0.5992], ["Ga", 0.1677, 0.8338, 0.593], ["Ga", 0.007, 0.0046, 0.6002], ["Ga", 0.1705, 0.3351, 0.5968], ["Ga", 0.3378, 0.666, 0.5992], ["Ga", 0.3349, 0.1728, 0.5954], ["Ga", 0.5089, 0.4979, 0.5991], ["Ga", 0.677, 0.8432, 0.6034], ["Ga", 0.503, 0.0037, 0.5971], ["Ga", 0.6722, 0.3345, 0.5954], ["Ga", 0.8396, 0.6758, 0.6015], ["Ga", 0.8356, 0.1701, 0.5974], ["N", 0.17, 0.6678, 0.5851], ["N", 0.3343, 0.0021, 0.5848], ["N", 0.1664, 0.1694, 0.5831], ["N", 0.3429, 0.5019, 0.5852], ["N", 0.5019, 0.8338, 0.5859], ["N", 0.5053, 0.3344, 0.5832], ["N", 0.6696, 0.6707, 0.5865], ["N", 0.84, 0.0037, 0.586], ["N", 0.6693, 0.1682, 0.5827], ["N", 0.8394, 0.5074, 0.585], ["N", 0.0028, 0.8367, 0.585], ["N", 0.0019, 0.3356, 0.5843], ["Ga", 0.167, 0.6652, 0.5429], ["Ga", 0.3347, 0.0012, 0.5424], ["Ga", 0.1652, 0.1667, 0.5425], ["Ga", 0.3354, 0.5003, 0.5435], ["Ga", 0.5009, 0.8326, 0.5441], ["Ga", 0.5011, 0.3346, 0.5423], ["Ga", 0.667, 0.6678, 0.5445], ["Ga", 0.8337, 0.9997, 0.5442], ["Ga", 0.6675, 0.1671, 0.5422], ["Ga", 0.8349, 0.5021, 0.5435], ["Ga", 0.9982, 0.8335, 0.543], ["Ga", 0.9997, 0.3331, 0.5431], ["N", 0.0, 0.5, 0.5295], ["N", 0.1667, 0.8333, 0.5295], ["N", 0.0, 0.0, 0.5295], ["N", 0.1667, 0.3333, 0.5295], ["N", 0.3333, 0.6667, 0.5295], ["N", 0.3333, 0.1667, 0.5295], ["N", 0.5, 0.5, 0.5295], ["N", 0.6667, 0.8333, 0.5295], ["N", 0.5, 0.0, 0.5295], ["N", 0.6667, 0.3333, 0.5295], ["N", 0.8333, 0.6667, 0.5295], ["N", 0.8333, 0.1667, 0.5295], ["Ga", 0.0, 0.5, 0.4877], ["Ga", 0.1667, 0.8333, 0.4877], ["Ga", 0.0, 0.0, 0.4877], ["Ga", 0.1667, 0.3333, 0.4877], ["Ga", 0.3333, 0.6667, 0.4877], ["Ga", 0.3333, 0.1667, 0.4877], ["Ga", 0.5, 0.5, 0.4877], ["Ga", 0.6667, 0.8333, 0.4877], ["Ga", 0.5, 0.0, 0.4877], ["Ga", 0.6667, 0.3333, 0.4877], ["Ga", 0.8333, 0.6667, 0.4877], ["Ga", 0.8333, 0.1667, 0.4877], ["N", 0.1667, 0.6667, 0.4741], ["N", 0.3333, 1.0, 0.4741], ["N", 0.1667, 0.1667, 0.4741], ["N", 0.3333, 0.5, 0.4741], ["N", 0.5, 0.8333, 0.4741], ["N", 0.5, 0.3333, 0.4741], ["N", 0.6667, 0.6667, 0.4741], ["N", 0.8333, 1.0, 0.4741], ["N", 0.6667, 0.1667, 0.4741], ["N", 0.8333, 0.5, 0.4741], ["N", 0.0, 0.8333, 0.4741], ["N", 1.0, 0.3333, 0.4741], ["Ga", 0.1667, 0.6667, 0.4323], ["Ga", 0.3333, 1.0, 0.4323], ["Ga", 0.1667, 0.1667, 0.4323], ["Ga", 0.3333, 0.5, 0.4323], ["Ga", 0.5, 0.8333, 0.4323], ["Ga", 0.5, 0.3333, 0.4323], ["Ga", 0.6667, 0.6667, 0.4323], ["Ga", 0.8333, 1.0, 0.4323], ["Ga", 0.6667, 0.1667, 0.4323], ["Ga", 0.8333, 0.5, 0.4323], ["Ga", 0.0, 0.8333, 0.4323], ["Ga", 1.0, 0.3333, 0.4323], ["N", 0.0, 0.5, 0.4187], ["N", 0.1667, 0.8333, 0.4187], ["N", 0.0, 0.0, 0.4187], ["N", 0.1667, 0.3333, 0.4187], ["N", 0.3333, 0.6667, 0.4187], ["N", 0.3333, 0.1667, 0.4187], ["N", 0.5, 0.5, 0.4187], ["N", 0.6667, 0.8333, 0.4187], ["N", 0.5, 0.0, 0.4187], ["N", 0.6667, 0.3333, 0.4187], ["N", 0.8333, 0.6667, 0.4187], ["N", 0.8333, 0.1667, 0.4187], ["Ga", 0.0, 0.5, 0.3769], ["Ga", 0.1667, 0.8333, 0.3769], ["Ga", 0.0, 0.0, 0.3769], ["Ga", 0.1667, 0.3333, 0.3769], ["Ga", 0.3333, 0.6667, 0.3769], ["Ga", 0.3333, 0.1667, 0.3769], ["Ga", 0.5, 0.5, 0.3769], ["Ga", 0.6667, 0.8333, 0.3769], ["Ga", 0.5, 0.0, 0.3769], ["Ga", 0.6667, 0.3333, 0.3769], ["Ga", 0.8333, 0.6667, 0.3769], ["Ga", 0.8333, 0.1667, 0.3769], ["N", 0.1667, 0.6667, 0.3633], ["N", 0.3333, 1.0, 0.3633], ["N", 0.1667, 0.1667, 0.3633], ["N", 0.3333, 0.5, 0.3633], ["N", 0.5, 0.8333, 0.3633], ["N", 0.5, 0.3333, 0.3633], ["N", 0.6667, 0.6667, 0.3633], ["N", 0.8333, 1.0, 0.3633], ["N", 0.6667, 0.1667, 0.3633], ["N", 0.8333, 0.5, 0.3633], ["N", 0.0, 0.8333, 0.3633], ["N", 1.0, 0.3333, 0.3633], ["H", 0.3333, 1.0, 0.3415], ["H", 0.1667, 0.1667, 0.3415], ["H", 0.3333, 0.5, 0.3415], ["H", 0.5, 0.8333, 0.3415], ["H", 0.6667, 0.6667, 0.3415], ["H", 0.6667, 0.1667, 0.3415], ["H", 0.8333, 0.5, 0.3415], ["H", 0.0, 0.8333, 0.3415], ["H", 1.0, 0.3333, 0.3415], ["Ga", 0.0012, 0.5001, 0.0023], ["Ga", 0.163, 0.827, 0.0012], ["Ga", 0.9968, 0.9941, 0.9972], ["Ga", 0.1616, 0.3315, 0.0042], ["Ga", 0.3312, 0.6668, 0.0014], ["Ga", 0.3309, 0.1682, 0.9991], ["Ga", 0.4938, 0.4993, 0.9991], ["Ga", 0.6645, 0.832, 0.0005], ["Ga", 0.5009, 0.0019, 0.9998], ["Ga", 0.6718, 0.3358, 0.001], ["Ga", 0.8263, 0.6611, 0.9991], ["Ga", 0.8309, 0.1655, 0.0001], ["N", 0.166, 0.6653, 0.0162], ["N", 0.3302, 0.0003, 0.0121], ["N", 0.1615, 0.1597, 0.0137], ["N", 0.3316, 0.5009, 0.0149], ["N", 0.4977, 0.8349, 0.0137], ["N", 0.5007, 0.334, 0.0124], ["N", 0.661, 0.6617, 0.0134], ["N", 0.8364, 0.0002, 0.0134], ["N", 0.6654, 0.1672, 0.0142], ["N", 0.8364, 0.5032, 0.0149], ["N", 0.9948, 0.8293, 0.0122], ["N", 0.9955, 0.3315, 0.0149], ["Ga", 0.1668, 0.6664, 0.0565], ["Ga", 0.3332, 0.0003, 0.0547], ["Ga", 0.1653, 0.164, 0.0553], ["Ga", 0.3341, 0.5011, 0.056], ["Ga", 0.4999, 0.8338, 0.0553], ["Ga", 0.5002, 0.3338, 0.0547], ["Ga", 0.6658, 0.6657, 0.055], ["Ga", 0.8348, 0.0005, 0.0548], ["Ga", 0.6668, 0.1667, 0.0555], ["Ga", 0.8341, 0.5012, 0.0558], ["Ga", 0.9986, 0.8329, 0.0546], ["Ga", 0.9986, 0.3329, 0.0561], ["N", 0.0, 0.5, 0.0691], ["N", 0.1667, 0.8333, 0.0691], ["N", 0.0, 0.0, 0.0691], ["N", 0.1667, 0.3333, 0.0691], ["N", 0.3333, 0.6667, 0.0691], ["N", 0.3333, 0.1667, 0.0691], ["N", 0.5, 0.5, 0.0691], ["N", 0.6667, 0.8333, 0.0691], ["N", 0.5, 0.0, 0.0691], ["N", 0.6667, 0.3333, 0.0691], ["N", 0.8333, 0.6667, 0.0691], ["N", 0.8333, 0.1667, 0.0691], ["Ga", 0.0, 0.5, 0.1108], ["Ga", 0.1667, 0.8333, 0.1108], ["Ga", 0.0, 0.0, 0.1108], ["Ga", 0.1667, 0.3333, 0.1108], ["Ga", 0.3333, 0.6667, 0.1108], ["Ga", 0.3333, 0.1667, 0.1108], ["Ga", 0.5, 0.5, 0.1108], ["Ga", 0.6667, 0.8333, 0.1108], ["Ga", 0.5, 0.0, 0.1108], ["Ga", 0.6667, 0.3333, 0.1108], ["Ga", 0.8333, 0.6667, 0.1108], ["Ga", 0.8333, 0.1667, 0.1108], ["N", 0.1667, 0.6667, 0.1245], ["N", 0.3333, 1.0, 0.1245], ["N", 0.1667, 0.1667, 0.1245], ["N", 0.3333, 0.5, 0.1245], ["N", 0.5, 0.8333, 0.1245], ["N", 0.5, 0.3333, 0.1245], ["N", 0.6667, 0.6667, 0.1245], ["N", 0.8333, 1.0, 0.1245], ["N", 0.6667, 0.1667, 0.1245], ["N", 0.8333, 0.5, 0.1245], ["N", 0.0, 0.8333, 0.1245], ["N", 1.0, 0.3333, 0.1245], ["Ga", 0.1667, 0.6667, 0.1662], ["Ga", 0.3333, 1.0, 0.1662], ["Ga", 0.1667, 0.1667, 0.1662], ["Ga", 0.3333, 0.5, 0.1662], ["Ga", 0.5, 0.8333, 0.1662], ["Ga", 0.5, 0.3333, 0.1662], ["Ga", 0.6667, 0.6667, 0.1662], ["Ga", 0.8333, 1.0, 0.1662], ["Ga", 0.6667, 0.1667, 0.1662], ["Ga", 0.8333, 0.5, 0.1662], ["Ga", 0.0, 0.8333, 0.1662], ["Ga", 1.0, 0.3333, 0.1662], ["N", 0.0, 0.5, 0.1799], ["N", 0.1667, 0.8333, 0.1799], ["N", 0.0, 0.0, 0.1799], ["N", 0.1667, 0.3333, 0.1799], ["N", 0.3333, 0.6667, 0.1799], ["N", 0.3333, 0.1667, 0.1799], ["N", 0.5, 0.5, 0.1799], ["N", 0.6667, 0.8333, 0.1799], ["N", 0.5, 0.0, 0.1799], ["N", 0.6667, 0.3333, 0.1799], ["N", 0.8333, 0.6667, 0.1799], ["N", 0.8333, 0.1667, 0.1799], ["Ga", 0.0, 0.5, 0.2216], ["Ga", 0.1667, 0.8333, 0.2216], ["Ga", 0.0, 0.0, 0.2216], ["Ga", 0.1667, 0.3333, 0.2216], ["Ga", 0.3333, 0.6667, 0.2216], ["Ga", 0.3333, 0.1667, 0.2216], ["Ga", 0.5, 0.5, 0.2216], ["Ga", 0.6667, 0.8333, 0.2216], ["Ga", 0.5, 0.0, 0.2216], ["Ga", 0.6667, 0.3333, 0.2216], ["Ga", 0.8333, 0.6667, 0.2216], ["Ga", 0.8333, 0.1667, 0.2216], ["N", 0.1667, 0.6667, 0.2353], ["N", 0.3333, 1.0, 0.2353], ["N", 0.1667, 0.1667, 0.2353], ["N", 0.3333, 0.5, 0.2353], ["N", 0.5, 0.8333, 0.2353], ["N", 0.5, 0.3333, 0.2353], ["N", 0.6667, 0.6667, 0.2353], ["N", 0.8333, 1.0, 0.2353], ["N", 0.6667, 0.1667, 0.2353], ["N", 0.8333, 0.5, 0.2353], ["N", 0.0, 0.8333, 0.2353], ["N", 1.0, 0.3333, 0.2353], ["H", 0.3333, 1.0, 0.257], ["H", 0.1667, 0.1667, 0.257], ["H", 0.3333, 0.5, 0.257], ["H", 0.5, 0.8333, 0.257], ["H", 0.6667, 0.6667, 0.257], ["H", 0.6667, 0.1667, 0.257], ["H", 0.8333, 0.5, 0.257], ["H", 0.0, 0.8333, 0.257], ["H", 1.0, 0.3333, 0.257], ["O", 0.5907, 0.5459, 0.8558], ["O", 0.0351, 0.4843, 0.6374], ["Sc", 0.5268, 0.2712, 0.8988], ["O", 0.4512, 0.2769, 0.8218], ["O", 0.7483, 0.5251, 0.6734], ["Sc", 0.2564, 0.368, 0.698], ["P", 0.4581, 0.8421, 0.7173], ["O", 0.1436, 0.7746, 0.9634], ["O", 0.0807, 0.0253, 0.6366], ["O", 0.1317, 0.4018, 0.8315], ["Sc", 0.081, 0.2029, 0.8264], ["O", 0.5275, 0.0517, 0.6353], ["O", 0.3013, 0.67, 0.9626], ["O", 0.0397, 0.5097, 0.9627], ["P", 0.6585, 0.0472, 0.6488], ["Sc", 0.5669, 0.8787, 0.8773], ["P", 0.1543, 0.1968, 0.7555], ["P", 0.6199, 0.4055, 0.6541], ["O", 0.866, 0.5137, 0.9225], ["O", 0.6924, 0.3521, 0.6344], ["O", 0.1768, 0.3629, 0.6356], ["O", 0.8295, 0.1685, 0.9615], ["O", 0.4491, 0.5403, 0.693], ["O", 0.0219, 0.8168, 0.9147], ["O", 0.7071, 0.5401, 0.7876], ["O", 0.8226, 0.2956, 0.8359], ["P", 0.8201, 0.8458, 0.6638], ["O", 0.5389, 0.6868, 0.8941], ["Sc", 0.0542, 0.6757, 0.8856], ["O", 0.6624, 0.6573, 0.7248], ["O", 0.5255, 0.9464, 0.7403], ["O", 0.6444, 0.0787, 0.8092], ["O", 0.9349, 0.6869, 0.7369], ["O", 0.5222, 0.3566, 0.7427], ["P", 0.955, 0.5775, 0.7232], ["O", 0.6704, 0.7182, 0.6722], ["O", 0.1598, 0.6533, 0.9195], ["O", 0.169, 0.3247, 0.9653], ["O", 0.5649, 0.4871, 0.6373], ["O", 0.2056, 0.1914, 0.6779], ["O", 0.5895, 0.9597, 0.9193], ["P", 0.7554, 0.1282, 0.832], ["O", 0.1153, 0.2386, 0.8736], ["Sc", 0.8838, 0.3287, 0.9309], ["P", 0.1686, 0.4886, 0.6483], ["P", 0.9904, 0.9281, 0.9229], ["O", 0.1676, 0.5844, 0.8687], ["O", 0.8749, 0.105, 0.8242], ["O", 0.8582, 0.9139, 0.9096], ["O", 0.3946, 0.1202, 0.7201], ["O", 0.6974, 0.0645, 0.8612], ["Sc", 0.4531, 0.0796, 0.6836], ["O", 0.4737, 0.7759, 0.785], ["O", 0.5638, 0.7528, 0.8443], ["O", 0.4155, 0.5279, 0.7977], ["Sc", 0.5616, 0.48, 0.8139], ["O", 0.8286, 0.4365, 0.7258], ["O", 0.7982, 0.1602, 0.6358], ["O", 0.9966, 0.2123, 0.9211], ["O", 0.9025, 0.5333, 0.859], ["P", 0.3099, 0.9076, 0.8471], ["O", 0.3163, 0.207, 0.9601], ["O", 0.6329, 0.9025, 0.6388], ["O", 0.298, 0.627, 0.6378], ["O", 0.1177, 0.0736, 0.9111], ["P", 0.5822, 0.67, 0.7007], ["O", 0.9364, 0.6524, 0.6362], ["P", 0.1135, 0.213, 0.9043], ["P", 0.4271, 0.2006, 0.7482], ["O", 0.2672, 0.0085, 0.6627], ["O", 0.2346, 0.5716, 0.7737], ["O", 0.4244, 0.0636, 0.9138], ["O", 0.5282, 0.2999, 0.6754], ["O", 0.2883, 0.1766, 0.7621], ["O", 0.3444, 0.6893, 0.7291], ["O", 0.5102, 0.0396, 0.9616], ["P", 0.3701, 0.6341, 0.7951], ["O", 0.8942, 0.3383, 0.8878], ["O", 0.5651, 0.8015, 0.7049], ["O", 0.3313, 0.2158, 0.6325], ["O", 0.8182, 0.8188, 0.631], ["O", 0.4308, 0.4681, 0.9605], ["O", 0.2012, 0.1169, 0.835], ["P", 0.2281, 0.5318, 0.8474], ["O", 0.7805, 0.6222, 0.9605], ["O", 0.6106, 0.4364, 0.9261], ["O", 0.6721, 0.8401, 0.9631], ["O", 0.392, 0.8605, 0.8655], ["P", 0.5216, 0.6283, 0.8643], ["O", 0.7364, 0.377, 0.9637], ["Sc", 0.7785, 0.9893, 0.9392], ["O", 0.3005, 0.6477, 0.8232], ["P", 0.2283, 0.6723, 0.7508], ["O", 0.2476, 0.806, 0.7611], ["O", 0.4881, 0.1447, 0.7698], ["O", 0.9939, 0.6163, 0.6886], ["P", 0.2992, 0.3332, 0.9519], ["O", 0.6697, 0.3259, 0.8696], ["O", 0.3285, 0.9026, 0.8154], ["P", 0.2185, 0.1094, 0.6535], ["Sc", 0.7116, 0.5279, 0.748], ["O", 0.2658, 0.3256, 0.9189], ["O", 0.6454, 0.0758, 0.6796], ["O", 0.1597, 0.8346, 0.8577], ["P", 0.3503, 0.188, 0.8451], ["O", 0.386, 0.8731, 0.6938], ["O", 0.9153, 0.7841, 0.6771], ["O", 0.6689, 0.2101, 0.9224], ["O", 0.0904, 0.5745, 0.7337], ["P", 0.8237, 0.3767, 0.8643], ["P", 0.544, 0.0646, 0.9297], ["P", 0.1639, 0.656, 0.9512], ["O", 0.0448, 0.0777, 0.7401], ["P", 0.9015, 0.6433, 0.6674], ["O", 0.9809, 0.961, 0.9557], ["P", 0.7473, 0.493, 0.9423], ["Sc", 0.4748, 0.9688, 0.7836], ["O", 0.3543, 0.5183, 0.8597], ["O", 0.386, 0.0707, 0.8542], ["O", 0.3804, 0.2677, 0.8732], ["O", 0.1675, 0.4741, 0.6803], ["O", 0.2227, 0.3371, 0.7379], ["O", 0.1226, 0.2293, 0.7854], ["O", 0.8609, 0.9818, 0.6754]]}, "definitions": "The barrier for holes is the channel's valence edge less the insulator's, and that for electrons is the insulator's conduction edge less the channel's. By our own rule, the glass's valence edge passes over one filled level for every 20 anions, which in oxides usually puts it 0.2 to 0.7 eV under the highest, and with nitrogen can put it further. Its conduction edge passes over up to as many empty levels that are spread over fewer than ten atoms.", "run_times": ["r²SCAN and HSE06 on the channel's crystal (4 atoms): 11 s on 16 vCPUs (Intel Xeon).", "melt, quench and vibrations of the glass with PET-MAD, 6 runs (109 atoms): 4,209 to 4,578 s each on 4 vCPUs (AMD EPYC).", "r²SCAN relaxation of the glass in the DFT code, 5 runs (109 atoms): 296 to 672 s each on 16 vCPUs (AMD EPYC, Intel Xeon).", "levels of the glass in the DFT code, once with HSE06 and twice with dielectric-dependent PBE0, 5 runs (109 atoms): 243 to 1,082 s each on 16 vCPUs (AMD EPYC, Intel Xeon).", "r²SCAN relaxation of the glass in the DFT code, with no result: 1,463 s on 16 vCPUs (AMD EPYC).", "melt and quench of the insulator on the channel with PET-MAD, 10 runs (292 atoms): 1,144 to 2,740 s each on 16 vCPUs (AMD EPYC).", "r²SCAN relaxation of the stack in the DFT code, 10 runs (382 atoms): 506 to 1,544 s each on 16 vCPUs (Intel Xeon)."]}